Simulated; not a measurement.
{"formula": "SnB4O7", "space_group": "Pmn2_1", "property": "point defect", "of": {"defect": "Sb on Sn's site"}, "method": {"name": "r²SCAN supercell at one k-point, searched from several starting structures in PBEsol, relaxed in VASP, given its energies by single points in our DFT code, corrected for its size, and set against HSE06's band edges", "program": "VASP 6.6.1 for the supercells' structures, with our DFT code for their energies, our DFT code for the band edges and the permittivity, and pydefect 0.10.1 for the correction", "known_error": "Twenty donors' levels were 0.15 eV from measured ones on average, but the seven deeper than 0.1 eV were 0.4 off and the worst 1.4; formation energies were 0.5 eV off for Schottky and Frenkel pairs, nearly all in halides, and a like calculation of neutral oxygen vacancies was 0.8 eV off. All those tests but the oxygen vacancies' had VASP's energies for the supercells, and not our DFT code's. The cells weren't relaxed again in our DFT code, which would usually change the energies only slightly. A capture's relaxation and emission peak are more sensitive to that."}, "notes": ["Charges from +1 to −1 were calculated, in a supercell of 120 atoms whose images lie 9.6 Å apart. There, at one mean-value k-point, away from Γ, VASP relaxed eleven defect structures with PBEsol, and then, with r²SCAN, the best at each charge that the defect held. A relaxation stops, often at its first step in the second functional, once it is predicted to gain under 4 meV more in the first or 8 meV in the second, and that gain is counted. One that runs out of steps may have up to 50 meV left. The size correction (after Kumagai and Oba) uses a static permittivity of 13 to 27 by axis.", "The remaining notes are on the crystal's structure and ground state.", "The measured crystal that matches it was made under high pressure, and may be only metastable at normal pressure.", "The gap in r²SCAN is typically 20 to 30% too narrow, by our tests."], "structure": {"cell": {"a": 10.872, "b": 4.451, "c": 4.237}, "sites": [["Sn", "2a", 0, 0.1705, 0], ["B", "4b", 0.1227, 0.6721, 0.445], ["B", "4b", 0.2489, 0.8238, 0.9143], ["O", "2a", 0, 0.768, 0.3361], ["O", "4b", 0.1382, 0.7273, 0.7744], ["O", "4b", 0.143, 0.3591, 0.3645], ["O", "4b", 0.2189, 0.8713, 0.2684]], "relaxed_in": "r²SCAN", "starting_structure": "a measured one from the Crystallography Open Database"}, "values": {"host_band_gap_eV": 4.79, "stable_charges": [1, 0, -1], "further_charges_may_be_stable": true, "transition_levels": [{"charges": "+1/0", "above_valence_band_eV": 3.25, "below_conduction_band_eV": 1.54}, {"charges": "0/-1", "above_valence_band_eV": 4.11, "below_conduction_band_eV": 0.68}], "formation_energy_with_fermi_level_at_valence_band_top_eV": {"+1": -0.86, "0": 2.38, "-1": 6.5}, "formation_energy_with_fermi_level_in_mid_gap_eV": 1.53, "growth_for_these_energies": {"favours_the_defect": "most", "chemical_potentials_from_elements_at_0_K_eV": {"Sb": 0.0, "Sn": -0.32}, "in_equilibrium_with": ["elemental Sb", "solid B₂O₃ from the Materials Project", "solid SnO₂ from the Materials Project"]}, "unpaired_electrons": {"+1": 0, "0": 1, "-1": 0}, "capture_of_a_carrier": {"charge_before": 0, "captures": "hole", "zero_phonon_line_eV": 3.25, "relaxation_energy_eV": 1.13, "mean_phonon_energy_meV": 81, "huang_rhys_factor": 13.8, "classical_barrier_to_nonradiative_capture_eV": 1.0, "emission_peak_if_radiative_eV": 2.12, "emission_width_at_300_K_eV": 0.74}}, "ground_state": {"method": "r²SCAN", "program": "our DFT code", "energy_above_hull_meV_per_atom": 0, "magnetic_order": "none"}, "notes_on_the_results": {"notes": ["Aligned by the mean electrostatic potential, HSE06's valence-band top lies 0.54 eV below r²SCAN's, and its conduction-band bottom 0.20 eV above r²SCAN's, whose gap is 4.05 eV with the supercell's settings. These values leave out spin–orbit coupling, which narrows the ground state's gap by 0.05 eV. Unless it is said below, a deep level stays put while those edges move, so its depth changes by that edge's shift.", "The formation energies and levels are from single points in our DFT code with r²SCAN, at the same k-point, on the structures that VASP relaxed: the perfect cell's and the defect's at charges of +1, 0 and −1. The elements' energies are our DFT code's too, as the chemical potentials are. The structures, the spins, the orbitals that decide which states count and the relaxation that follows a capture are VASP's. So are r²SCAN's own gap and band edges above, and the energy by which the perfect crystal traps a carrier, which therefore compares only roughly with the energies here.", "At a charge of +1, it has 5 O at 2.08 to 2.51 Å, where Sn had 5 O at 2.29 to 2.66 Å. At a charge of 0, with one unpaired electron and 68% of the atoms' spin on one Sb, it has 5 O at 2.16 to 2.57 Å, where Sn had 5 O at 2.29 to 2.66 Å. At a charge of −1, it has 4 O at 2.19 to 2.45 Å, where Sn had 5 O at 2.29 to 2.66 Å (of which 2 O are now 3.09 Å away), and lies 0.7 Å off the site.", "At a charge of 0 the defect can capture a hole from the valence-band top, which frees 3.25 eV. The atoms then move, by 2.7 amu^½ Å in mass-weighted distance, and give 1.13 eV to phonons, so the emission peaks at 2.12 eV. Of that relaxation, 0.40 eV is the correction for the cell's size, mostly for the ions' polarisation beyond it. The motion and its forces are only those within the cell. By the forces that set off that motion, the phonons' mean energy is 81 meV, and so the Huang–Rhys factor is 14. That makes the band 0.71 eV wide at half its height in the cold, and 0.74 eV at 300 K. The two states' parabolas cross 1.00 eV up, which is the classical barrier to capture without light. Any error in HSE06's gap passes into these energies. Stiff modes rule the phonons' mean energy, so the Huang–Rhys factor is a lower bound. The hole is taken from its band's edge, though by this method it first traps itself in this crystal, by 0.60 eV, which would lower the zero-phonon line by as much. In our tests in GaN, this method's emission peaks were 0.15 to 0.9 eV too low.", "O₂ is taken as no richer than at 1000 K and 1 bar, and all else is at 0 K. With the Fermi level less than 0.86 eV above the valence-band top its energy is below zero, so it would form until it had pushed the Fermi level back.", "No charge more positive than +1 was calculated, so this Sb was never pentavalent, and a level may be missing low in the gap. Only the nearest neighbours are listed, so longer bonds may be left out. HSE06 often makes so wide a gap too narrow, by a few tenths of an eV or, in the widest, by over 2 eV, so levels may lie further from one edge or both than is given, and one just inside the true gap may be missed. The edges' error also passes into the formation energies of charged states, and of those with a shallow or localised carrier."]}, "run_times": {"this_property": ["Our DFT code, r²SCAN single point (24 atoms, 60 k-points): 15 s on 4 vCPUs (AMD EPYC).", "Our DFT code, HSE06 single point with band energies (24 atoms, 36 k-points, bands at 1 k-point): 51 s on 16 vCPUs (AMD EPYC).", "Our DFT code, r²SCAN single point with band energies (24 atoms, 147 k-points, bands at 4 k-points): 25 s on 4 vCPUs (AMD EPYC).", "Our DFT code, r²SCAN DFPT Γ-point phonons, permittivity and Born charges with their ground state (24 atoms, 60 k-points, further k-points of its own for the field's response): 56 s on 16 vCPUs (AMD EPYC).", "pydefect, finite-size charge corrections, 12 runs: 2 to 4 s each on 4 vCPUs (AMD EPYC), summing to 27 s.", "Our DFT code, r²SCAN single point, 4 runs (120 atoms, 1 k-point): from 35 s to 85 s (spin-polarised) on 4 vCPUs (Intel Xeon), summing to 3.3 min.", "Its runs, timed or not, include those on the perfect crystal, and any on an element, but not those behind its hull of competing phases."]}}